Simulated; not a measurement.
{"formula": "Y2MnPt4Ga3", "space_group": "P-4m2", "property": "relaxed structure and formation energy", "method": {"name": "r²SCAN", "program": "our DFT code", "known_error": "On magnetic metals in our tests, it missed measured formation enthalpies by 0.08 eV per atom and volumes by 2% on average. Its competing phases and elements may have used any of our builds. Put on one zero, their energies agreed within 0.13 meV per atom in nine of ten, but about one magnetic run in fifty ended in another state."}, "notes": ["A learned potential took the relaxation's first steps, and DFT finished it. No distortion of lower symmetry was looked for, except any that an order of spins or orbitals brings, so the crystal may be unstable against one.", "The values with spin–orbit coupling rest on a further run, with no atom moved and the spins started along c. All the others leave it out. In our tests on six compounds, our DFT code and VASP differed by 0.01 eV per atom on average in the coupling's effect on the formation energy.", "The hull is built from a list of measured and predicted phases of these elements, in the same method. Most of those were relaxed by a learned potential and then loosely by DFT, which in a few left the potential's cell as it was.", "In our tests the cohesive energies of 22 transition metals missed by 0.4 eV per atom on average, and a compound carries its elements' errors in proportion.", "The states at the Fermi level are averaged over about 0.1 eV.", "A label such as Pt1 counts that element's sites, in the structure's order.", "Our list of phases has no other structure of this formula, so none was compared.", "r²SCAN can give a metal moments that are too large, or that the real one lacks, and can choose the wrong order."], "values": {"formation_energy_eV_per_atom": -1.004, "energy_above_hull_meV_per_atom": 42, "cohesive_energy_eV_per_atom": 5.27, "band_gap_eV": 0.0, "states_at_fermi_level_per_eV_per_atom": 0.49, "unenhanced_sommerfeld_coefficient_mJ_per_K2_per_mol_of_atoms": 1.16, "density_g_per_cm3": 11.09, "volume_Å3_per_atom": 18.3, "magnetic_order": "antiferromagnetic", "kind_of_order_is_decided_in_this_method": true, "net_moment_μB_per_formula_unit": 0.0, "formation_energy_with_spin_orbit_eV_per_atom": -0.989, "band_gap_with_spin_orbit_eV": 0.0, "states_at_fermi_level_with_spin_orbit_per_eV_per_atom": 0.47, "dimensions_of_bonding": 3, "is_polar": false, "nearest_neighbours_Å": {"Pt–Ga": 2.45, "Mn–Pt": 2.59, "Y–Pt": 3.11}, "neighbours": {"Y": "8 Pt (4 at 3.11 and 4 at 3.42 Å), 6 Ga (4 at 3.15 and 2 at 3.44 Å) and 2 Mn at 3.44 Å", "Mn": "4 Pt at 2.59 Å, 4 Ga at 2.88 Å and 4 Y at 3.44 Å [distorted cuboctahedron]", "Pt1 and Pt2": "4 Ga at 2.51 Å, 4 Pt at 2.88 Å and 4 Y at 3.42 Å [distorted cuboctahedron]", "Pt3": "3 Ga (1 at 2.45 and 2 at 2.59 Å), 2 Mn at 2.59 Å and 4 Y at 3.11 Å", "Ga1": "4 Pt at 2.59 Å, 4 Mn at 2.88 Å and 4 Y at 3.44 Å [distorted cuboctahedron]", "Ga2": "5 Pt (1 at 2.45 and 4 at 2.51 Å) and 4 Y at 3.15 Å"}, "lowest_mixture_of_other_formulas": [{"formula": "Y4Pt7Ga6", "space_group": "Im-3m", "share_of_atoms": 0.567, "formation_energy_eV_per_atom": -1.127, "structure_is_from": "our own calculations"}, {"formula": "MnPt", "space_group": "P4/mmm", "share_of_atoms": 0.2, "formation_energy_eV_per_atom": -0.76, "structure_is_from": "the Materials Project"}, {"formula": "YPtGa2", "space_group": "Cmcm", "share_of_atoms": 0.133, "formation_energy_eV_per_atom": -1.015, "structure_is_by_analogy": true}, {"formula": "YPtGa", "space_group": "Pnma", "share_of_atoms": 0.1, "formation_energy_eV_per_atom": -1.203, "structure_is_from": "the Materials Project"}], "energy_above_that_mixture_meV_per_atom": 42}, "structure": {"cell": {"a": 4.073, "c": 11.032}, "sites": [["Y", "2g", 0, 0.5, 0.2513], ["Mn", "1a", 0, 0, 0], ["Pt", "1c", 0.5, 0.5, 0.5], ["Pt", "1d", 0, 0, 0.5], ["Pt", "2g", 0, 0.5, 0.8554], ["Ga", "1b", 0.5, 0.5, 0], ["Ga", "2g", 0, 0.5, 0.6334]], "relaxed_in": "r²SCAN", "before_relaxation": {"source": "a calculated one from the Alexandria database", "space_group": "P-4m2", "cell": {"a": 4.071, "c": 11.229}, "sites": [["Y", "2g", 0, 0.5, 0.251], ["Mn", "1a", 0, 0, 0], ["Pt", "1c", 0.5, 0.5, 0.5], ["Pt", "1d", 0, 0, 0.5], ["Pt", "2g", 0, 0.5, 0.8543], ["Ga", "1b", 0.5, 0.5, 0], ["Ga", "2g", 0, 0.5, 0.6341]]}}, "notes_on_the_results": {"notes": ["The formation energy is relative to hcp Y (ferromagnetic in r²SCAN, unlike the real metal; the moments lower that metal by about 40 meV per Y atom), antiferromagnetic δ-Mn (lower in r²SCAN than its usual form), fcc Pt and α-Ga."]}, "run_times": {"relaxation_and_ground_state": ["The learned potential PET-OMat, first guess at the structure, which DFT may not use (10 atoms): 10 s on 4 vCPUs (Intel Xeon).", "Our DFT code, r²SCAN single point, 3 runs (10 atoms, spin-polarised): from 8 s (64 k-points) to 14 s (324 k-points, light settings) on 4 vCPUs (AMD EPYC), summing to 35 s.", "Our DFT code, r²SCAN single point, 8 runs (spin-polarised): from 15 s (20 atoms, 128 k-points, light settings) to 38 s (40 atoms, 81 k-points, light settings) on 16 vCPUs, summing to 3.2 min.", "Our DFT code, r²SCAN relaxation, 2 runs (spin-polarised): 27 s (10 atoms, 200 k-points, 6 steps) and 33 s (20 atoms, 100 k-points, 5 steps) on 16 vCPUs (AMD EPYC).", "Our DFT code, r²SCAN single point with band energies (20 atoms, 243 k-points, bands at 65 k-points, spin-polarised): 50 s on 16 vCPUs (AMD EPYC).", "Our DFT code, r²SCAN single point with density of states (20 atoms, 75 k-points, 600-point k-mesh for the density of states, spin-polarised): 40 s on 16 vCPUs (AMD EPYC).", "Our DFT code, r²SCAN+SOC single point with density of states (20 atoms, 75 k-points, 600-point k-mesh for the density of states): 83 s on 16 vCPUs (AMD EPYC).", "Together these used 1.9 vCPU-hours."]}}